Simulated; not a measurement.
{"formula": "C16H17IO3", "space_group": "P-1", "property": "Bader charges", "method": {"name": "r²SCAN+rVV10, with Bader's analysis of the density", "program": "our DFT code", "known_error": "In our tests on over 100 crystals, our DFT code's and VASP's mean charges of an element differed by 0.01 e in the median, and by about 0.3 e at most, in perchlorates, where our DFT code's match a calculation with all the electrons."}, "notes": ["Sites are numbered by element in the order of the structure's list, and are given only where an element's atoms differ by 0.05 e or more.", "A Bader charge is not an oxidation state: in a salt it's usually smaller, and in an alloy it also counts how the atoms share the space.", "Our own script averages the atoms' charges, and gives any maximum of the density on a bond between two like atoms of a non-metal or metalloid to those atoms.", "The values leave out spin–orbit coupling.", "The remaining notes are on the crystal's structure and ground state.", "In a crystal of molecules, the gap in r²SCAN+rVV10 was typically 35 to 45% narrower than by G₀W₀ in our tests."], "values": {"mean_charges_e": {"C": 0.16, "H": 0.05, "O": -1.14, "I": 0.11}, "charges_of_unlike_sites_e": {"C1": -0.01, "C2": 0.0, "C3": 1.06, "C4": -0.29, "C5": 0.43, "C6": 1.05, "C7": 0.05, "C8": 0.03, "C9": -0.01, "C10": -0.06, "C11": -0.03, "C12": 0.46, "C13": -0.05, "C14": -0.05, "C15": -0.04, "C16": -0.04, "H1": 0.06, "H2": 0.09, "H3": 0.05, "H4": 0.04, "H5": 0.07, "H6": 0.04, "H7": 0.06, "H8": 0.03, "H9": 0.02, "H10": 0.04, "H11": 0.03, "H12": 0.05, "H13": 0.03, "H14": 0.06, "H15": 0.06, "H16": 0.04, "H17": 0.04, "O1": -1.13, "O2": -1.11, "O3": -1.19}, "mean_basin_volumes_Å3": {"C": 9.1, "H": 6.6, "O": 15.5, "I": 45.8}}, "structure": {"cell": {"a": 7.533, "b": 10.038, "c": 10.569, "alpha": 78.79, "beta": 74.4, "gamma": 69.23}, "sites": [["C", "2i", 0.0021, 0.1463, 0.3625], ["C", "2i", 0.0173, 0.2372, 0.4544], ["C", "2i", 0.0304, 0.4233, 0.2529], ["C", "2i", 0.0865, 0.7767, 0.7338], ["C", "2i", 0.1246, 0.3314, 0.8148], ["C", "2i", 0.1272, 0.3347, 0.3685], ["C", "2i", 0.1532, 0.6171, 0.7352], ["C", "2i", 0.1945, 0.6651, 0.4858], ["C", "2i", 0.2917, 0.5792, 0.6008], ["C", "2i", 0.2882, 0.7814, 0.2573], ["C", "2i", 0.2989, 0.7602, 0.3901], ["C", "2i", 0.3207, 0.4266, 0.087], ["C", "2i", 0.3641, 0.8798, 0.1685], ["C", "2i", 0.3945, 0.8361, 0.4304], ["C", "2i", 0.4511, 0.959, 0.2108], ["C", "2i", 0.469, 0.9351, 0.3415], ["H", "2i", 0.0746, 0.3577, 0.9167], ["H", "2i", 0.0602, 0.0307, 0.3756], ["H", "2i", 0.0931, 0.1751, 0.5322], ["H", "2i", 0.1103, 0.2283, 0.8104], ["H", "2i", 0.178, 0.5917, 0.4293], ["H", "2i", 0.2217, 0.5609, 0.8177], ["H", "2i", 0.2172, 0.7211, 0.2249], ["H", "2i", 0.2775, 0.3244, 0.7787], ["H", "2i", 0.2848, 0.5434, 0.0699], ["H", "2i", 0.3289, 0.4648, 0.5952], ["H", "2i", 0.353, 0.8958, 0.0661], ["H", "2i", 0.4259, 0.6001, 0.5961], ["H", "2i", 0.3976, 0.3808, -0.0057], ["H", "2i", 0.4133, 0.384, 0.1588], ["H", "2i", 0.4116, 0.8178, 0.5314], ["H", "2i", 0.4588, 0.0058, 0.6257], ["H", "2i", 0.4948, 0.9614, 0.8573], ["O", "2i", 0.0069, 0.4338, 0.7307], ["O", "2i", 0.1489, 0.3859, 0.1284], ["O", "2i", 0.2747, 0.3437, 0.3861], ["I", "2i", 0.1349, 0.8712, 0.8748]], "relaxed_in": "r²SCAN+rVV10", "starting_structure": "a measured one from the Crystallography Open Database"}, "ground_state": {"method": "r²SCAN+rVV10", "program": "our DFT code", "energy_above_hull_meV_per_atom": 228, "magnetic_order": "none"}, "run_times": {"this_property": ["Our DFT code, r²SCAN+rVV10 single point with Bader charges (74 atoms, 60 k-points): 91 s on 16 vCPUs (Intel Xeon)."]}}